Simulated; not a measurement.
{"formula": "Y4AgSe2S", "space_group": "P2/m", "property": "Bader charges", "method": {"name": "r²SCAN, with Bader's analysis of the density", "program": "our DFT code", "known_error": "In our tests on over 100 crystals, our DFT code's and VASP's mean charges of an element differed by 0.01 e in the median, and by about 0.3 e at most, in perchlorates, where our DFT code's match a calculation with all the electrons."}, "notes": ["Sites are numbered by element in the order of the structure's list, and are given only where an element's atoms differ by 0.05 e or more.", "A Bader charge is not an oxidation state: in a salt it's usually smaller, and in an alloy it also counts how the atoms share the space.", "Our own script averages the atoms' charges, and gives any maximum of the density on a bond between two like atoms of a non-metal or metalloid to those atoms.", "Electrons between the atoms, as in an electride, count as an atom's unless the density has a maximum there."], "values": {"mean_charges_e": {"Ag": -1.96, "Y": 1.71, "Se": -1.6, "S": -1.69}, "charges_of_unlike_sites_e": {"Y1": 1.74, "Y2": 1.68}, "mean_basin_volumes_Å3": {"Ag": 34.0, "Y": 16.2, "Se": 31.9, "S": 28.5}}, "structure": {"cell": {"a": 7.084, "b": 4.001, "c": 7.124, "beta": 108.86}, "sites": [["Ag", "1a", 0, 0, 0], ["Y", "2m", 0.2399, 0, 0.74], ["Y", "2n", 0.2454, 0.5, 0.2539], ["Se", "1e", 0.5, 0.5, 0], ["Se", "1g", 0.5, 0, 0.5], ["S", "1f", 0, 0.5, 0.5]], "relaxed_in": "r²SCAN", "starting_structure": "a calculated one from the Alexandria database"}, "ground_state": {"method": "r²SCAN", "program": "our DFT code", "energy_above_hull_meV_per_atom": 52, "magnetic_order": "none"}, "run_times": {"this_property": ["Our DFT code, r²SCAN single point with Bader charges (8 atoms, 432 k-points): 15 s on 16 vCPUs (AMD EPYC)."]}}